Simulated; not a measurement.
{"formula": "Ti1.5Cr0.5AlC", "space_group": "P6_3/mmc", "property": "random alloy", "of": {"alloy": "(Ti1-xCrx)2AlC", "x": 0.25}, "method": {"name": "r²SCAN on a special quasirandom cell of 64 atoms, at 0 K and without the entropy of mixing", "program": "The DFT code, and icet 4.0 for the arrangement", "known_error": "We have no test on such alloys, and in our tests on eight alloys of two metals, the mixing energy missed the measured or fitted one by 17 meV per atom on average, and by 48 in Cu–Au."}, "notes": ["In our tests on metals, r²SCAN made strong magnets' moments 14% too large on average, and gave moments to many that have no magnetic order, which can also shift a mixing energy.", "The distances are means over each shared site's 3 nearest atoms.", "r²SCAN puts the magnetic metals Cr, Fe and Co too low in energy beside many of their compounds, so one that has been made can seem unstable, most of all where that element is among its competing phases. In our tests, the formation energies of CoSb, Co₂P, Zr₂Co, HfCo₂, FeGe, FeSi and Cr₃Si lay about 0.1 to 0.2 eV per atom above measured ones, but those of Pt's alloys with Cr or Fe (CrPt₃, FePt, FePt₃ and Fe₃Pt) lay about as far below."], "caution": "Some of these results are doubtful; see the notes after them.", "structure": {"cell": {"a": 2.997, "c": 13.512}, "sites": [[{"Ti": 0.75, "Cr": 0.25}, "4f", "1/3", "2/3", 0.5846], ["Al", "2c", "1/3", "2/3", 0.25], ["C", "2a", 0, 0, 0]], "relaxed_in": "r²SCAN", "starting_structure": "one between the relaxed Ti2AlC and Cr2AlC, both begun in the structure of Ti2AlC, which is a calculated one from the Materials Project"}, "values": {"mixing_energy_meV_per_atom": 19.3, "interaction_parameter_eV_per_shared_site": 0.206, "formation_energy_eV_per_atom": -0.607, "net_spin_moment_μB_per_atom": null, "mean_sizes_of_spin_moments_in_atomic_spheres_μB": {"Cr": 1.46}, "density_g_per_cm3": 4.32, "volume_Å3_per_atom": 13.14, "volume_above_vegards_law_percent": -0.3, "mean_nearest_neighbour_distances_Å": {"Ti–C": 2.09, "Cr–C": 2.03}}, "ground_state": {"method": "r²SCAN", "program": "dft", "energy_above_hull_meV_per_atom": 113}, "notes_on_the_results": {"notes": ["Those differ slightly, which adds to the error of any difference between the runs, and can by itself fail a check.", "Among measured and predicted phases the hull is of Ti3AlC2 (P6_3/mmc) and CrAl (Pm-3m), and lies 94 meV per atom below the end members in this structure, from which the mixing energy is taken.", "The mixing energy takes the end members on the cell's own k-points, and would be 19.2 meV per atom with them on their usual meshes. In our tests on small cells of metals, the k-points left errors of up to 4 meV per atom in the mixing energy.", "The cell's spins were started in the antiferromagnetic order that was found for Cr2AlC. No other start was tried, so a lower state may exist, and a real alloy's spins may be disordered. The mixing energy is taken from each end member's own lowest state, which for Ti2AlC has no moments.", "The cell's net moment of 0.06 μB per atom doesn't count as a value, since it depends on how this one arrangement shares the atoms between the two directions of spin.", "The structure is the supercell's average, in Ti2AlC's symmetry, and the atoms lie up to 0.14 Å from its sites. A learned potential took the relaxation's first steps, and DFT finished it.", "The formation energy is relative to antiferromagnetic bcc Cr, ω-Ti (lower in r²SCAN than its usual form), fcc Al and graphite."]}, "run_times": {"this_property": ["r²SCAN single point, 5 runs (8 atoms): from 3 s (432 k-points, light settings) to 11 s (128 k-points, spin-polarised) on 4 vCPUs, summing to 36 s.", "r²SCAN relaxation (8 atoms, 432 k-points, 6 steps): 10 s on 4 vCPUs (Intel Xeon 6975P-C).", "r²SCAN single point with band energies (8 atoms, 507 k-points, bands at 164 k-points): 7 s on 4 vCPUs (AMD EPYC 9R45).", "The learned potential PET-OMat, first guess at the structure, which DFT may not use (8 atoms): 11 s on 4 vCPUs (AMD EPYC).", "r²SCAN single point, 12 runs (8 atoms): from 5 s (432 k-points, light settings) to 17 s (1,156 k-points, spin-polarised) on 4 vCPUs (AMD EPYC), summing to 2.1 min.", "r²SCAN single point, 10 runs (spin-polarised): from 8 s (16 atoms, 216 k-points, light settings) to 6.7 min (64 atoms, 128 k-points) on 16 vCPUs (AMD EPYC), summing to 8.4 min.", "r²SCAN relaxation, 7 runs (spin-polarised): from 11 s (8 atoms, 507 k-points, 7 steps) to 6.7 min (64 atoms, 60 k-points, 5 steps) on 16 vCPUs (AMD EPYC), summing to 8.2 min.", "r²SCAN single point (8 atoms, 432 k-points, spin-polarised, light settings): 2.2 min on 4 vCPUs (AMD EPYC).", "r²SCAN single point with band energies (16 atoms, 504 k-points, bands at 222 k-points, spin-polarised): 27 s on 16 vCPUs (AMD EPYC).", "The learned potential PET-OMat, relaxations of the shaken end members, with the choice of their supercell (64 atoms): 35 s on 4 vCPUs (AMD EPYC).", "icet and the learned potential PET-OMat, search for a special quasirandom structure, and its relaxation to start DFT from (64 atoms): 36 s on 4 vCPUs (AMD EPYC).", "Together these used 5.0 vCPU-hours.", "Its runs, timed or not, include those on its pure end members."]}}